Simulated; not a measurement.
{"formula": "Fr2Al2Sb3", "space_group": "C2/m", "property": "electric field gradients and quadrupole couplings", "method": {"name": "r²SCAN+rVV10", "program": "dft", "known_error": "In our tests on 74 crystals, 83 quadrupole couplings of various elements lay typically 10% from the measured ones, and within 25% four times in five, though small ones can be far off."}, "notes": ["The gradients are for atoms at rest. Vzz is the tensor's principal value of largest size. A coupling is the size of eQVzz/h, for the isotope's tabulated quadrupole moment Q (Stone, IAEA, INDC(NDS)-0833, 2021). A site's number counts its element's sites in the structure's order.", "Spin–orbit coupling is left out, which can move the gradients at and beside Sb. In our tests it moved some heavy elements' by next to nothing, and Bi's in Bi₂Se₃ by over half.", "We haven't compared a gradient at Fr1 and Fr2 with measurement, so the known error doesn't cover it.", "The remaining notes are on the crystal's structure and ground state.", "Nearly all the compounds of Fr from which the hull is built are copies of like elements' compounds, so a missing competing phase is likelier than usual."], "caution": "Some of these results are doubtful; see the notes after them.", "values": {"sites": {"Fr1": {"Vzz_1e21_V_per_m2": -13.5, "asymmetry": 0.2}, "Fr2": {"Vzz_1e21_V_per_m2": -27.0, "asymmetry": 0.02}, "Al1": {"Vzz_1e21_V_per_m2": 0.93, "asymmetry": 0.61, "isotope": "27Al", "quadrupole_coupling_size_MHz": 3.29, "highest_NQR_line_MHz": 0.928}, "Al2": {"Vzz_1e21_V_per_m2": 0.98, "asymmetry": 0.94, "isotope": "27Al", "quadrupole_coupling_size_MHz": 3.46, "highest_NQR_line_MHz": 0.925}, "Sb1": {"Vzz_1e21_V_per_m2": -11.5, "asymmetry": 0.63, "Vzz_axis": "at 78° to its shortest bond (to Al)", "isotope": "121Sb", "quadrupole_coupling_size_MHz": 150, "highest_NQR_line_MHz": 42.3}, "Sb2": {"Vzz_1e21_V_per_m2": 11.4, "asymmetry": 0.97, "isotope": "121Sb", "quadrupole_coupling_size_MHz": 150, "highest_NQR_line_MHz": 39.8}, "Sb3": {"Vzz_1e21_V_per_m2": 33.6, "asymmetry": 0.46, "Vzz_axis": "towards a neighbouring Sb", "isotope": "121Sb", "quadrupole_coupling_size_MHz": 441, "highest_NQR_line_MHz": 128}}}, "structure": {"cell": {"a": 20.466, "b": 4.585, "c": 13.401, "beta": 123.76}, "sites": [["Fr", "4i", 0.1343, 0, 0.4867], ["Fr", "4i", 0.2347, 0, 0.8502], ["Al", "4i", 0.0718, 0, 0.1253], ["Al", "4i", 0.4834, 0, 0.2116], ["Sb", "4i", 0.0808, 0, 0.9287], ["Sb", "4i", 0.3698, 0, 0.7448], ["Sb", "4i", 0.4432, 0, 0.3729]], "relaxed_in": "r²SCAN+rVV10", "starting_structure": "a guess, made by putting other elements into another crystal's structure, with its cell estimated from like compounds, by learned potentials and a fit to DFT's volumes"}, "ground_state": {"method": "r²SCAN+rVV10", "program": "dft", "energy_above_hull_meV_per_atom": 31, "magnetic_order": "none"}, "notes_on_the_results": {"notes": ["By Löwdin's projections, Sb1's p orbital along the axis of Vzz holds 1.38 electrons, and the two across it 1.19 each on average; Sb2's p orbital along the axis of Vzz holds 1.17 electrons, and the two across it 1.37 each on average; Sb3's p orbital along the axis of Vzz holds 0.98 electrons, and the two across it 1.45 each on average. These counts move charge from anions to cations, so they compare only between sites with like neighbours, and to about 0.03 electron. In our tests such counts followed large changes of a gradient, but not always those of about 10%.", "At Fr1, Fr2, Al1 and Al2, a coarser mesh of k-points may change the gradient by up to a quarter, or by 0.04 × 10²¹ V/m² where it is small.", "Where the asymmetry is near 1, Vzz's sign and axis say little."]}, "run_times": {"this_property": ["r²SCAN+rVV10 single point with electric field gradients, 2 runs (14 atoms): 50 s (192 k-points) and 79 s (400 k-points) on 16 vCPUs (Intel Xeon).", "r²SCAN+rVV10 single point (14 atoms, 192 k-points): 21 s on 16 vCPUs (AMD EPYC).", "Together these used 40 vCPU-minutes."]}}